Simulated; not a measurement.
{"formula": "Ni9Ga2Sn", "space_group": "P4/mmm", "property": "optical response and colour of a metal", "method": {"name": "r²SCAN", "program": "dft", "known_error": "In our tests on 21 metals, its reflectance near 633 nm missed the measured one by 4 percentage points in the median, but by 19 to 28 in copper, TiN and AuAl₂, and in an earlier test by 38 in VN."}, "notes": ["The spectrum is that of independent particles, without local fields or spin–orbit coupling. The free electrons' damping isn't calculated, but taken as 0.1 eV. The transitions between bands are smeared by 0.1 eV, and their lifetimes, which would smooth peaks and dips, are left out.", "A reflectance is a flat surface's at normal incidence, and the colour is that of its mirror reflection in daylight. They and ε are means over polarisations. The film is free-standing and has that mean ε, and the sunlight is AM1.5G. The sphere is far smaller than the wavelength, and a value for a range is a mean over photon energy.", "These are the figures of the magnetic order that is given, and can change much with that order. The plasma energy and colour can be far off if the moments are false.", "The lowest plasmon is taken as the first energy at which ε₁ rises through zero with an ε₂ under 2, or under 5 if that zero is sharp. The strongest peak of energy loss can lie far higher. Over 8 eV ε₁ often grazes zero, so the plasmon can be many eV wide, and another zero could have counted. Its energy hasn't been tested against measurement."], "caution": "The crystal's structure or ground state is in some doubt; see the notes after the results.", "values": {"unscreened_plasma_energy_of_free_electrons_eV": 3.18, "least_unscreened_plasma_energy_over_polarisations_eV": 3.04, "polarisation_of_plasmon_and_onset": "none, as they are those of the mean ε", "lowest_plasmon_eV": 17.28, "interband_onset_eV": null, "reflectance_percent": {"450 nm": 59, "550 nm": 69, "633 nm": 68, "650 nm": 68}, "permittivity_at_633_nm": {"ε1": -13, "ε2": 25}, "interband_ε2": {"0.5 eV": 39, "0.75 eV": 70, "1 eV": 75, "1.25 eV": 63, "1.5 eV": 44, "2 eV": 24, "3 eV": 8.6, "5 eV": 7.7}, "plasmonic_quality_−ε1/ε2_at_633_nm": 0.53, "colour_CIELAB": {"L*": 86, "a*": -4, "b*": 8, "C*": 9}, "sunlight_absorbed_by_an_opaque_piece_percent": 33, "daylight_through_a_10_nm_film_percent": 21, "width_of_hyperbolic_range_eV": 0.0, "absorption_of_a_small_sphere_in_water_um2_per_um3": {"400 to 700 nm": 19, "700 to 1350 nm": 2.8}, "mean_interband_ε2_from_800_to_2500_nm": 62}, "structure": {"cell": {"a": 3.605, "c": 10.695}, "sites": [["Ni", "1a", 0, 0, 0], ["Ni", "2e", 0, 0.5, 0.5], ["Ni", "2g", 0, 0, 0.3382], ["Ni", "4i", 0, 0.5, 0.1778], ["Ga", "2h", 0.5, 0.5, 0.3387], ["Sn", "1c", 0.5, 0.5, 0]], "relaxed_in": "r²SCAN", "starting_structure": "a calculated one from the Alexandria database"}, "ground_state": {"method": "r²SCAN", "program": "dft", "energy_above_hull_meV_per_atom": 9, "magnetic_order": "ferromagnetic", "kind_of_order_is_decided_in_this_method": false}, "notes_on_the_results": {"notes": ["The free electrons' plasma energy is 3.18 eV (3.2 across c and 3.0 along c). The mean ε₁ first rises through zero at 0.41 eV, but with an ε₂ of 53 that is too damped to count as a plasmon. The lowest zero that is sharp, or has little loss, is the plasmon at 17.28 eV.", "Up to 8 eV, the mean ε₂ of the transitions between bands has a local peak of 78 at 0.9 eV. It is already over 1 at 0.3 eV, the lowest energy that is looked at, so no onset is given. A clear window, in which it stays under 1 just above the plasmon, is looked for only where the plasmon lies under 5 eV.", "The absorption of a small sphere of it in water has no strong, clear peak between 0.5 and 5 eV, but rises to 52 μm² per μm³ by 5 eV. The sphere's plasmon needs ε₁ near −3.5 and a small ε₂.", "From 5.19 eV to 5.32 eV, ε₁ is negative for one polarisation and positive for another, and that is the widest of several such stretches. But to count as hyperbolic it has to be larger in size than ε₂ in both, and no such range is 0.05 eV wide. Within that stretch it comes nearest at 5.24 eV, where ε is 0.13 + 8.2i across c and −0.11 + 8.1i along c.", "The remaining notes are on the crystal's structure and ground state.", "The magnetic order is undecided, since the lowest states are too close to rank with confidence. DFT often gives a metal weak moments that the real one lacks, so this one's may not be real."]}, "run_times": {"this_property": ["r²SCAN single point with independent-particle optics (12 atoms, 784 k-points, 196-point k-mesh for the optics, 197 bands, k·p interpolation between the k-points, spin-polarised): 77 s on 16 vCPUs (AMD EPYC)."]}}